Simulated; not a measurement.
{"formula": "SrZn2O3", "space_group": "Immm", "property": "effective masses", "method": {"name": "r²SCAN without spin–orbit coupling or phonons, as the bare bands' conductivity masses, averaged over each edge's carriers at 300 K", "program": "The DFT code and BoltzTraP2 26.3.1", "known_error": "In our tests against HSE06 with spin–orbit coupling, r²SCAN's mean masses were 8% off for the electrons of 12 semiconductors and 13% off for the holes of nine, which were mostly too light."}, "notes": ["A carrier's mass is the harmonic mean over directions.", "The distance to the next band is the least at one k-point, among the states within 0.1 eV of the edge.", "Coordinates of k are in the reciprocal axes of the conventional cell.", "The remaining notes are on the crystal's structure and ground state.", "The gap of an oxide of Zn, Cd, In or tetravalent Sn in r²SCAN is often half the real one."], "values": {"electron_mass_mₑ": 0.31, "electron_masses_by_direction_mₑ": {"along c": 0.29, "along a": 0.31, "along b": 0.34}, "electron_density_of_states_mass_mₑ": 0.31, "effective_density_of_conduction_states_at_300_K_per_cm3": 4.2e+18, "conduction_bottom_at": "Γ", "distance_to_the_next_conduction_band_eV": 2.9, "hole_mass_mₑ": 1.2, "hole_masses_by_direction_mₑ": {"along b": 0.47, "along a": 3.6, "along c": 7.2}, "hole_density_of_states_mass_mₑ": 3.5, "effective_density_of_valence_states_at_300_K_per_cm3": 1.6e+20, "valence_top_at": "zone-boundary point k = (0.5, 0.5, 0)", "distance_to_the_next_valence_band_eV": 0.64}, "structure": {"cell": {"a": 3.322, "b": 4.261, "c": 10.431}, "sites": [["Sr", "2a", 0, 0, 0], ["Zn", "4i", 0, 0, 0.3119], ["O", "2c", 0.5, 0.5, 0], ["O", "4j", 0.5, 0, 0.1986]], "relaxed_in": "r²SCAN", "starting_structure": "a calculated one from the Open Quantum Materials Database"}, "ground_state": {"method": "r²SCAN", "program": "dft", "energy_above_hull_meV_per_atom": 33, "magnetic_order": "none"}, "run_times": {"this_property": ["r²SCAN single point with band energies, 5 runs (6 atoms, 144 k-points): from 4 s (bands at 259 k-points) to 11 s (bands at 288 k-points) on 4 vCPUs (AMD EPYC), summing to 34 s.", "BoltzTraP2, band interpolation and Boltzmann transport (6 atoms, 2 bands, 656 irreducible k-points): 10 s on 4 vCPUs (AMD EPYC).", "Together these used 2.9 vCPU-minutes."]}}